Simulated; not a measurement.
{"formula": "NaLi2RuH5", "space_group": "Immm", "property": "Bader charges", "method": {"name": "r²SCAN, with Bader's analysis of the density", "program": "our DFT code", "known_error": "In our tests on over 100 crystals, our DFT code's and VASP's mean charges of an element differed by 0.01 e in the median, and by about 0.3 e at most, in perchlorates, where our DFT code's match a calculation with all the electrons."}, "notes": ["Sites are numbered by element in the order of the structure's list, and are given only where an element's atoms differ by 0.05 e or more.", "A Bader charge is not an oxidation state: in a salt it's usually smaller, and in an alloy it also counts how the atoms share the space.", "Our own script averages the atoms' charges, and gives any maximum of the density on a bond between two like atoms of a non-metal or metalloid to those atoms."], "structure": {"cell": {"a": 3.425, "b": 5.103, "c": 9.325}, "sites": [["Na", "2a", 0, 0, 0], ["Li", "4j", 0.5, 0, 0.286], ["Ru", "2c", 0.5, 0.5, 0], ["H", "2d", 0.5, 0, 0.5], ["H", "8l", 0, 0.2318, 0.3669]], "relaxed_in": "r²SCAN", "starting_structure": "a calculated one from the Alexandria database"}, "values": {"mean_charges_e": {"Na": 0.84, "Li": 0.88, "Ru": 0.09, "H": -0.54}, "charges_of_unlike_sites_e": {"H1": -0.43, "H2": -0.57}, "mean_basin_volumes_Å3": {"Na": 8.9, "Li": 3.6, "Ru": 18.3, "H": 9.4}}, "ground_state": {"method": "r²SCAN", "program": "our DFT code", "energy_above_hull_meV_per_atom": 32, "magnetic_order": "none"}, "notes_on_the_results": {"notes": ["The remaining notes are on the crystal's structure and ground state.", "At its size, the gap in r²SCAN is typically 20 to 40% too narrow, by our tests, and can be under half the real one."]}, "run_times": {"this_property": ["Our DFT code, r²SCAN single point with Bader charges (9 atoms, 480 k-points): 14 s on 4 vCPUs (Intel Xeon)."]}}